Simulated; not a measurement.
{"formula": "Rb2MgF4", "space_group": "I4/mmm", "property": "refractive index and optical absorption", "method": {"name": "r²SCAN by independent particles, moved to HSE06's gap, without excitons, local fields, phonons or spin–orbit coupling", "program": "dft", "known_error": "In our tests on 54 crystals with direct gaps over 1.2 eV, it missed the refractive index measured below the gap by 3% on average, while Abbe numbers were about a quarter too high, and absorption near the edge was often only half the measured."}, "notes": ["The onsets rest on HSE06's gap, which is too narrow in such halides, and leave out excitons, which lower a real edge and so take back part of that error. In our tests on five, that gap lay from 1.5 eV under the measured edge of absorption to 0.3 above it.", "The remaining notes are on the crystal's structure and ground state.", "The gap of a halide in r²SCAN is typically 25 to 35% too narrow, by our tests."], "structure": {"cell": {"a": 4.052, "c": 13.791}, "sites": [["Rb", "4e", 0, 0, 0.3513], ["Mg", "2a", 0, 0, 0], ["F", "4c", 0, 0.5, 0], ["F", "4e", 0, 0, 0.1446]], "relaxed_in": "r²SCAN", "starting_structure": "a calculated one from the Materials Project"}, "values": {"refractive_index_at_long_wavelengths": 1.44, "electronic_permittivity": 2.07, "refractive_index_at_589_nm": 1.44, "birefringence_at_long_wavelengths": 0.001, "birefringence_at_589_nm": 0.001, "abbe_number": 110, "onset_of_direct_absorption_at_1_per_μm_eV": 8.76, "onset_above_band_gap_eV": 0.16, "onset_of_direct_absorption_at_10_per_μm_eV": 9.47, "direct_absorption_at_589_nm_per_μm": 0, "efficiency_of_an_ideal_solar_cell_0.5_μm_thick_by_direct_absorption_percent": 0.0}, "ground_state": {"method": "r²SCAN", "program": "dft", "energy_above_hull_meV_per_atom": 0, "magnetic_order": "none"}, "notes_on_the_results": {"notes": ["Every transition is moved up by 1.29 eV, which makes the least direct gap 8.74 eV, as in HSE06. The band gap in HSE06 is 8.60 eV, and without phonons nothing is absorbed between the two.", "The transition across r²SCAN's least direct gap, at Γ, is allowed: its Kane energy 2|p|²/m is 3.90 eV, as a mean over polarisations (5.9 across c and 0.00 along c). That is summed over the 2 transitions within about 0.03 eV of the lowest. Another strong transition lies only 0.12 eV higher, and isn't counted.", "Some polarisation reaches 1 per μm at 8.75 eV, and at 8.83 eV all of them do, a spread of 0.08 eV. By axis, it is first reached at 8.75 eV across c and 8.83 eV along c.", "Up to 16 eV, the mean ε₂, smoothed, has peaks of 0.76 at 11.1 eV and 2.0 at 12.9 eV."]}, "run_times": {"this_property": ["HSE06 single point with band energies (7 atoms, 75 k-points, bands at 5 k-points): 10 s on 16 vCPUs (AMD EPYC).", "r²SCAN single point with independent-particle optics, 2 runs (7 atoms, 147 k-points): 5 s (1 k-point for the optics, 18 empty bands) and 24 s (28 empty bands) on 4 vCPUs (AMD EPYC).", "Together these used 4.6 vCPU-minutes."]}}